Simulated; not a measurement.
{"subject": "Diffusion of one Ga adatom on Fe(110)", "series": ["Adatoms on Fe(110), in which the adatom changes", "Ga adatoms on metals' bcc (110) faces, in which the substrate's metal changes"], "substrate": "The cell has Fe₆₄ and one adatom, in 9.91 × 9.91 Å at 109°, and is 21.6 Å high. It was cut from the bcc crystal (a = 2.861 Å in RPBE), with close-packed rows along x, and its lowest 32 atoms are held. In RPBE the slab's moments of over 0.3 μB are all parallel. The clean slab was relaxed in each semilocal method, also from one random shake, which found nothing lower by over 0.02 eV. No other reconstruction was tried, whatever the real face does.", "method": {"RPBE": "Plane-wave PAW in the DFT code, with a cutoff of 420 eV (the middle of a smooth one), 3 × 3 k-points centred on Γ, Gaussian smearing of 0.15 eV extrapolated to zero, and a dipole correction. Spin is collinear, with a free moment. Each site and saddle is converged to 0.03 eV/Å on DFT's own forces, and each saddle's DFT curvature along its path is negative or nearly zero, unless a doubt says otherwise. Forces had an SCF tolerance of 1e-6 eV an atom, which is looser than the default. Each energy had the default, and the program's search for lower electronic states. In a magnetic slab that search keeps the order of the slab's moments.", "r²SCAN+rVV10": "Converged in the same way at its own lattice constant (-0.2%), with a cutoff of 510 eV. Its points began at RPBE's, and it had no search of its own for other sites or paths.", "search": "The learned potential PET-OMat-S v1.0.0, corrected to this case's 10 RPBE points, proposed the structures. From 6 unlike places it found 1 site and traced 2 paths between sites, and 2 exchanges with one surface atom, of which DFT followed the lowest if it came within about 0.6 eV of the hops. Every energy here is DFT's, but which sites a saddle joins, and the stability of each point in other directions, rest on that corrected potential. An exchange that DFT didn't follow can still end far below the adatom's lowest site.", "left_out": "The energies have no zero-point or thermal part, and no spin–orbit coupling. The cell is neutral, and the surface has no defects but those named."}, "known_errors": ["Against 87 measured barriers on flat faces, mostly of metals, r²SCAN+rVV10's median error is 26% (0.08 eV), more often too high than too low, which misses our mark of 20%. Between cases that share an adatom or a substrate and differ by over 0.1 eV, it has the right order in 169 of 186 pairs, with a mean error of 47% of the mean difference. The measurements have errors too, and those of different laboratories sometimes differ severalfold. On the 67 that all three have, the median errors are 25% in r²SCAN+rVV10, 26% in PBEsol and 19% in RPBE.", "Against 26 measured adsorption energies of metal atoms, nearly all on metals, r²SCAN+rVV10's median error is 26% (0.53 eV; always guessing the measured median gives 15%), and it binds too strongly in 21. That misses our mark of 10%.", "A harder search from other starts, begun on another potential, was made for 24 random cases of this sort. It changed none of 31 barriers by over 0.03 eV, and 2 more had a value in only one of the searches. Rearranged structures are only met by chance, and it met one over 0.1 eV below the usual search's lowest in 1 of those cases. In one its lowest site was 1.6 eV (20%) higher.", "In 15 random cases on flat metals, two more layers with a finer k-mesh and more vacuum changed barriers by a mean of 0.01 eV (2% of their mean size) and at most 0.03 eV, and adsorption energies by a mean of 0.04 eV (1% or less of their mean size) and at most 0.14 eV. In 1 case the larger cell gave no barrier. In one more the two cells' lowest sites were unlike structures, 2.8 eV apart.", "In 11 random cases on flat metals, a wider cell changed barriers by a mean of 0.01 eV (3% of their mean size) and at most 0.07 eV, and adsorption energies by a mean of 0.04 eV (1% of their mean size) and at most 0.11 eV. In one more the two cells' lowest sites were unlike structures, 1.1 eV apart."], "meanings": "An adsorption energy is from the clean slab and the free atom, and is negative where the atom binds. A barrier for hopping is the highest saddle on the lowest route that was found from the adatom's lowest site to a copy of it, less that site's energy. A structure counts as rearranged, and not as a site, if an atom of the slab has left its place, or if the adatom lies over 2 Å below where it would touch the slab from above (by covalent radii).", "energies_eV": {"barrier for hopping, in the easiest direction": {"RPBE": 0.158, "r²SCAN+rVV10": 0.177}, "adsorption energy": {"RPBE": -3.019, "r²SCAN+rVV10": -3.744}}, "rates_per_second": {"about": "At 25, 100, 250 and 400 °C, for crossing one copy of that saddle from the site that its barrier counts from, by transition-state theory with no tunnelling or recrossing. Every method takes RPBE's prefactors, which treat the adatom alone, on a held slab, as a quantum harmonic oscillator. The prefactors haven't been checked against measurements, and an error of 0.1 eV in a barrier changes a rate 49-fold at 25 °C and 5.6-fold at 400 °C.", "hopping, in the easiest direction": {"prefactor": "2.0e12, 2.0e12, 2.0e12, 2.0e12 (from vibrations of 1.4, 2.8 and 4.4 THz at the site, and 2.1 and 4.3 THz across the saddle)", "note": "The barrier is under 3 kT from 400 °C in RPBE. The motion is then no longer by separate hops, and the rate is only a scale.", "RPBE": "4.2e9, 1.5e10, 5.9e10, 1.3e11", "r²SCAN+rVV10": "2.0e9, 8.1e9, 3.9e10, 9.3e10"}}, "routes_in_RPBE": {"barrier for hopping, in the easiest direction": "Routes of this height span the whole plane. On the corrected potential one of them has 1 move, of 2.5 Å, and advances by (0.8, -2.3) Å."}, "sites_and_saddles_in_RPBE": {"lowest site": {"place": "a long bridge (the lattice's own site)", "nearest_neighbours_A": "2 Fe at 2.45, 1 Fe at 2.71, 1 Fe at 2.72", "height_over_the_clean_slab's_outermost_atom_A": 1.88, "most_displaced_atom_of_the_slab": "Fe, by 0.08 Å", "adatom's_Bader_charge_e": 0.1, "adatom's_Hirshfeld_moment_muB_along_the_top_layer's": -0.08, "change_in_the_work_function_eV": -0.15, "atoms_around_the_adatom_A": "Ga 0.00 0.00 0.00; Fe 0.86 1.22 -1.94; Fe -0.86 -1.21 -1.94; Fe 1.61 -1.14 -1.86; Fe -1.62 1.14 -1.86; Fe 0.00 0.00 -3.93; Fe -0.01 -3.51 -1.86; Fe 3.31 1.18 -1.86; Fe -3.32 -1.17 -1.86; Fe 0.00 3.52 -1.86"}, "saddle of the hop": {"energy_over_the_lowest_site_eV": 0.158, "place": "a short bridge", "nearest_neighbours_A": "2 Fe at 2.45", "height_over_the_clean_slab's_outermost_atom_A": 2.03, "most_displaced_atom_of_the_slab": "Fe, by 0.08 Å", "adatom's_Bader_charge_e": 0.14, "adatom's_Hirshfeld_moment_muB_along_the_top_layer's": -0.02, "change_in_the_work_function_eV": -0.18, "adatom's_rough_share_of_the_motion_along_the_path": 0.98, "atoms_around_the_adatom_A": "Ga 0.00 0.00 0.00; Fe -1.25 0.02 -2.11; Fe 1.26 -0.01 -2.11; Fe -0.40 -2.30 -1.98; Fe 0.41 2.30 -1.98; Fe -2.07 2.33 -2.02; Fe 2.08 -2.33 -2.02"}}, "clean_surface": {"work_function_eV": {"RPBE": 4.62, "r²SCAN+rVV10": 4.99}, "top_layer's_d_band_centre_from_the_Fermi_level_eV": {"RPBE": {"Fe": -0.7}}, "largest_Hirshfeld_moment_of_an_atom_muB": {"RPBE": 2.73, "r²SCAN+rVV10": 2.88}}, "free_atom": {"moment_muB": {"RPBE": 1.0, "r²SCAN+rVV10": 1.0}}, "run_times": ["r²SCAN+rVV10 relaxation of a bulk metal in the DFT code (1 atoms): 10 s on 8 vCPUs (AMD EPYC).", "r²SCAN+rVV10 relaxation of a clean slab (64 atoms): 313 s on 16 vCPUs (AMD EPYC).", "RPBE relaxation of a bulk metal in the DFT code (1 atoms): 7 s on 8 vCPUs (AMD EPYC).", "RPBE relaxation of a clean slab, 2 runs (64 atoms): 170 to 349 s each on 16 vCPUs (Intel Xeon).", "search for sites and paths on the learned potential PET-OMat-S v1.0.0 (65 atoms): 79 s on 8 vCPUs (Intel Xeon).", "RPBE single points that steer the search in the DFT code, 3 runs (65 atoms): 14 to 20 s each on one H100.", "search for sites and paths on the learned potential PET-OMat-S v1.0.0, corrected to the DFT points so far, 3 runs (65 atoms): 130 to 278 s each on 8 vCPUs (AMD EPYC).", "RPBE points that settle a minimum, and its search for lower states, in the DFT code (65 atoms): 47 s on one H100.", "RPBE points that settle a saddle, and its search for lower states, in the DFT code (65 atoms): 31 s on one H100.", "RPBE single point of a clean slab, with the search for lower states, in the DFT code (64 atoms): 142 s on 16 vCPUs (AMD EPYC).", "RPBE states of a free atom in the DFT code (1 atoms): 42 s on 8 vCPUs (AMD EPYC).", "RPBE single points for the adatom's vibrations in the DFT code, 2 runs (65 atoms): 23 to 25 s each on one H100.", "r²SCAN+rVV10 single point of a clean slab, with the search for lower states, in the DFT code (64 atoms): 958 s on 16 vCPUs (Intel Xeon).", "r²SCAN+rVV10 states of a free atom in the DFT code (1 atoms): 92 s on 8 vCPUs (AMD EPYC).", "r²SCAN+rVV10 points that settle a minimum, and its search for lower states, in the DFT code (65 atoms): 34 s on one H100.", "r²SCAN+rVV10 points that settle a saddle, and its search for lower states, in the DFT code (65 atoms): 49 s on one H100."]}